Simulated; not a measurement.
{"formula": "SnSbSe4", "space_group": "C2/m", "property": "relaxed structure and formation energy", "method": {"name": "r²SCAN+rVV10", "program": "dft", "known_error": "On layered crystals in our tests, it missed measured formation enthalpies by 0.08 eV per atom and volumes by 1.9% on average. Its competing phases and elements may have used any of our builds. Put on one zero, their energies agreed within 0.13 meV per atom in nine of ten, but about one magnetic run in fifty ended in another state."}, "notes": ["A learned potential took the relaxation's first steps, and DFT finished it. No distortion of lower symmetry was looked for, except any that an order of spins or orbitals brings, so the crystal may be unstable against one.", "The values with spin–orbit coupling rest on a further run, with no atom moved. All the others leave it out.", "The hull is built from a list of measured and predicted phases of these elements, in the same method. Most of those were relaxed by a learned potential and then loosely by DFT, which in a few left the potential's cell as it was.", "The states at the Fermi level are averaged over about 0.1 eV.", "A label such as Se1 counts that element's sites, in the structure's order.", "The formation energy is relative to grey Sn, rhombohedral Sb and trigonal Se.", "Our list of phases has no other structure of this formula, so none was compared."], "structure": {"cell": {"a": 12.561, "b": 3.839, "c": 6.667, "beta": 100.13}, "sites": [["Sn", "2a", 0, 0, 0], ["Sb", "2d", 0, 0.5, 0.5], ["Se", "4i", 0.1317, 0, 0.3703], ["Se", "4i", 0.3706, 0, 0.1173]], "relaxed_in": "r²SCAN+rVV10", "before_relaxation": {"source": "a calculated one from the Alexandria database", "space_group": "C2/m", "cell": {"a": 13.428, "b": 3.888, "c": 6.744, "beta": 100.06}, "sites": [["Sn", "2a", 0, 0, 0], ["Sb", "2d", 0, 0.5, 0.5], ["Se", "4i", 0.1241, 0, 0.3699], ["Se", "4i", 0.3778, 0, 0.1172]]}}, "values": {"formation_energy_eV_per_atom": -0.312, "energy_above_hull_meV_per_atom": 31, "cohesive_energy_eV_per_atom": 3.16, "band_gap_eV": 0.0, "states_at_fermi_level_per_eV_per_atom": 0.32, "unenhanced_sommerfeld_coefficient_mJ_per_K2_per_mol_of_atoms": 0.76, "density_g_per_cm3": 5.84, "volume_Å3_per_atom": 26.37, "magnetic_order": "none", "formation_energy_with_spin_orbit_eV_per_atom": -0.306, "band_gap_with_spin_orbit_eV": 0.0, "states_at_fermi_level_with_spin_orbit_per_eV_per_atom": 0.33, "dimensions_of_bonding": 2, "is_polar": false, "nearest_neighbours_Å": {"Sn–Se": 2.72, "Sb–Se": 2.77}, "neighbours": {"Sn": "6 Se at 2.72 Å [SnSe₆ octahedron]", "Sb": "6 Se at 2.77 Å [SbSe₆ octahedron]", "Se1": "1 Sn at 2.72 Å and 2 Sb at 2.77 Å", "Se2": "2 Sn at 2.72 Å and 1 Sb at 2.77 Å"}, "shortest_distances_of_other_pairs_Å": {"Sn–Sn": 3.84, "Sb–Sb": 3.84, "Sn–Sb": 3.85}, "lowest_mixture_of_other_formulas": [{"formula": "SbSe2", "space_group": "C2/m", "share_of_atoms": 0.5, "formation_energy_eV_per_atom": -0.242, "structure_is_by_analogy": true}, {"formula": "SnSe2", "space_group": "P-3m1", "share_of_atoms": 0.5, "formation_energy_eV_per_atom": -0.443, "structure_is_from": "the Materials Project"}], "energy_above_that_mixture_meV_per_atom": 31}, "notes_on_the_results": {"notes": ["Through its 6 Se, Sn shares edges with 2 Sn and 4 Sb. Through its 6 Se, Sb shares edges with 4 Sn and 2 Sb.", "The strongest bonds, judged by their lengths, form layers, and the shortest contact between those is Se–Se at 3.69 Å.", "No moments survive from a start with parallel spins."]}, "run_times": {"relaxation_and_ground_state": ["The learned potential PET-MAD, first guess at the structure, which DFT may not use (6 atoms): 12 s on 4 vCPUs (AMD EPYC).", "r²SCAN+rVV10 single point, 2 runs (6 atoms): 10 s (216 k-points, light settings) and 13 s (72 k-points, spin-polarised) on 4 vCPUs.", "r²SCAN+rVV10 single point (6 atoms, 216 k-points, spin-polarised, light settings): 8 s on 16 vCPUs (AMD EPYC).", "r²SCAN+rVV10 relaxation, 2 runs (6 atoms): 17 s (240 k-points, 8 steps) and 22 s (640 k-points, 5 steps) on 16 vCPUs (AMD EPYC).", "r²SCAN+rVV10 single point with band energies (6 atoms, 288 k-points, bands at 424 k-points): 14 s on 16 vCPUs (AMD EPYC).", "r²SCAN+rVV10 single point with density of states (6 atoms, 128 k-points, 1,024-point k-mesh for the density of states): 10 s on 16 vCPUs (AMD EPYC).", "r²SCAN+rVV10+SOC single point with density of states (6 atoms, 128 k-points, 1,024-point k-mesh for the density of states): 26 s on 16 vCPUs (AMD EPYC).", "Together these used 28 vCPU-minutes."]}}